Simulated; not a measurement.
{"formula": "YIrH5", "space_group": "Immm", "property": "optical response and colour of a metal", "method": {"name": "r²SCAN", "program": "dft", "known_error": "In our tests on 21 metals, its reflectance near 633 nm missed the measured one by 4 percentage points in the median, but by 19 to 28 in copper, TiN and AuAl₂, and in an earlier test by 38 in VN."}, "notes": ["The spectrum is that of independent particles, without local fields or spin–orbit coupling. The free electrons' damping isn't calculated, but taken as 0.1 eV. The transitions between bands are smeared by 0.1 eV, and their lifetimes, which would smooth peaks and dips, are left out.", "The lowest plasmon is taken as the first energy at which ε₁ rises through zero with an ε₂ under 2, or under 5 if that zero is sharp. The strongest peak of energy loss can lie far higher."], "caution": "Some of these results are doubtful; see the notes after them.", "structure": {"cell": {"a": 3.868, "b": 4.671, "c": 6.755}, "sites": [["Y", "2a", 0, 0, 0], ["Ir", "2c", 0.5, 0.5, 0], ["H", "2d", 0.5, 0, 0.5], ["H", "8l", 0, 0.2582, 0.3321]], "relaxed_in": "r²SCAN", "starting_structure": "a calculated one from the Alexandria database"}, "values": {"unscreened_plasma_energy_of_free_electrons_eV": 4.0, "least_unscreened_plasma_energy_over_polarisations_eV": 0.77, "polarisation_of_plasmon_and_onset": "along a", "lowest_plasmon_eV": 2.64, "interband_onset_eV": 1.53, "width_of_clear_window_above_plasmon_eV": 0.0, "reflectance_percent": {"450 nm": 21, "550 nm": 34, "633 nm": 39, "650 nm": 39}, "permittivity_at_633_nm": {"ε1": 3.8, "ε2": 1.5}, "dip_in_reflectance": {"wavelength_nm": 440, "reflectance_percent": 21}, "interband_ε2": {"0.5 eV": 0.0, "0.75 eV": 0.0, "1 eV": 0.01, "1.25 eV": 0.25, "1.5 eV": 0.68, "2 eV": 1.3, "3 eV": 1.6, "5 eV": 8.6}, "colour_CIELAB": {"L*": 65, "a*": 0, "b*": 17, "C*": 17}, "sunlight_absorbed_by_an_opaque_piece_percent": 61, "daylight_through_a_10_nm_film_percent": 69, "width_of_hyperbolic_range_eV": 1.97, "absorption_of_a_small_sphere_in_water_um2_per_um3": {"400 to 700 nm": 17, "700 to 1350 nm": 2.0}, "mean_interband_ε2_from_800_to_2500_nm": 0.17}, "ground_state": {"method": "r²SCAN", "program": "dft", "energy_above_hull_meV_per_atom": 20, "magnetic_order": "none"}, "notes_on_the_results": {"notes": ["A reflectance is a flat surface's at normal incidence, and the colour is that of its mirror reflection in daylight. They and ε are means over polarisations. The film is free-standing, and the sunlight is AM1.5G. The sphere is far smaller than the wavelength, and a value for a range is a mean over photon energy. The dip is the lowest clear local minimum from 390 to 750 nm, and its place is only rough.", "The crystal is so anisotropic that the film is calculated from the whole tensor of ε, and not from its mean. The film's value is the daylight that passes through flat grains which are much wider than the wavelength, averaged over all their orientations, for unpolarised light that falls face on. A single crystal 10 nm thick would pass 56 to 79%, depending on its orientation. A film whose grains are far smaller than its thickness would pass 69%, by Bruggeman's effective medium. We haven't tested either model of the grains against a measured film, and grains of a size between them can give a value outside both.", "The free electrons' plasma energy is 4.00 eV (6.8 along a, 0.9 along b and 0.8 along c). The plasmon is given for light polarised along a, where the crystal conducts best. With the transitions between bands, the lowest plasmon lies at 2.64 eV, where that polarisation's ε₁ rises through zero and ε₂, with the free electrons' part, is 1.7. By axis, the lowest plasmons are: 2.64 eV along a, none under 8 eV (a zero at 0.30 eV is too damped) along b and none under 8 eV (a zero at 0.27 eV is too damped) along c.", "Up to 8 eV, the mean ε₂ of the transitions between bands has local peaks of 1.3 at 2.1 eV and 9.0 at 4.9 eV. For light polarised along a, the ε₂ of the transitions between bands first reaches 1 at 1.53 eV. It is over 1 at the plasmon, so no clear window, in which it would stay under 1, opens there.", "At 633 nm, by axis, ε is −5.0 + 2.8i along a, 9.4 + 0.53i along b and 7.0 + 1.1i along c. Depending on the polarisation, it reflects 69% along a, 26% along b and 21% along c, a contrast of 48 points.", "Between 0.5 and 5 eV, a small sphere of it in water absorbs with its most prominent peak at 2.23 eV, where its cross-section for each volume is 30 μm² per μm³ and ε is −2.8 + 2.6i for the polarisation that absorbs most. The sphere's plasmon needs ε₁ near −3.5 and a small ε₂.", "From 0.32 eV to 2.29 eV the crystal is hyperbolic: ε₁ is negative for one polarisation and positive for another, and in both larger in size than ε₂. The loss matters least at 1.16 eV, where ε is −27 + 3.0i along a, 8.1 + 0.05i along b and 7.4 + 0.32i along c. Its lower end is set by the positive ε₁, and just beyond it ε is 1.5 + 1.8i along c. Its upper end is set by the negative ε₁, and just beyond it ε is −2.4 + 2.4i along a.", "Its free electrons move almost only along one direction. Such a metal often opens a gap by a Peierls distortion, which needs a larger cell or less symmetry than the relaxation allows."]}, "run_times": {"this_property": ["r²SCAN single point with independent-particle optics (7 atoms, 1,152 k-points, 576-point k-mesh for the optics, 50 bands, k·p interpolation between the k-points): 53 s on 4 vCPUs (Intel Xeon)."]}}